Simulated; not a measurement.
{"formula": "AgInTiS3", "space_group": "Cmcm", "property": "phonon spectrum", "method": {"name": "harmonic phonons by finite displacements in r²SCAN", "program": "Our DFT code for the forces and phonopy 4.13 for the interpolation, with our own scripts for the force constants and sums", "known_error": "In our tests of r²SCAN, 11 of 136 crystals with a measured structure had an imaginary mode, and in 7 crystals whose lowest mode was at 20i to 73i cm⁻¹, VASP's lay within 9 cm⁻¹ of it."}, "notes": ["The force constants are from frozen waves at 6 distinct wavevectors, on a superlattice that is at least 6 Å across.", "The zone's boundary is listed only where a wave doubles the cell.", "In a metal an imaginary mode can depend on the functional: in our test on a compound without moments, one of about 70i cm⁻¹ in r²SCAN was a real 75 in PBEsol.", "The k-points can move a metal's low modes far: in our tests a denser mesh raised one by half in one metal, and made a large imaginary one real in another.", "The dispersion's lines are in the reciprocal axes of the conventional cell, and run from Γ up to the wave that doubles the primitive cell. A point with * is interpolated, which is least sure for the lowest branches, and can make a real mode imaginary. On a superlattice under 10 Å across, a low mode with * can be off by half or more, as one was in our test of HfVGe. Without the LO–TO splitting, its longitudinal modes may be too low at ζ = 0, and any interpolated point is less sure.", "A negative frequency is an imaginary one.", "Wavevectors q are in the reciprocal axes of the conventional cell. After ≡ comes the shortest equivalent one.", "The remaining notes are on the crystal's structure and ground state.", "r²SCAN puts Cu's and Ag's filled d levels too high, so such a compound's gap is typically 0.6 to 1.1 eV too narrow, and can close."], "caution": "Some of these results are doubtful; see the notes after them.", "structure": {"cell": {"a": 3.495, "b": 15.284, "c": 9.709}, "sites": [["Ag", "4c", 0, 0.3066, 0.25], ["In", "4c", 0, 0.6625, 0.25], ["Ti", "4a", 0, 0, 0], ["S", "4c", 0, 0.0356, 0.25], ["S", "8f", 0, 0.3915, 0.0318]], "relaxed_in": "r²SCAN", "starting_structure": "a calculated one from the Open Quantum Materials Database"}, "values": {"has_imaginary_modes": true, "most_imaginary_frequency_cm-1": -47, "most_imaginary_at": "q = (1/2, 1/2, 0)", "highest_frequency_cm-1": 374, "optical_frequencies_at_gamma_cm-1": [-38, 36, 37, 42, 46, 48, 67, 74, 82, 94, 96, 104, 111, 120, 125, 139, 169, 195, 207, 207, 209, 209, 214, 223, 251, 274, 274, 294, 296, 334, 355, 356, 362], "frequencies_at_zone_boundary_cm-1": {"q = (1/2, 1/2, 0)": [-47, -13, -7, 19, 37, 76, 79, 82, 86, 90, 92, 108, 113, 114, 118, 161, 184, 190, 195, 213, 229, 235, 240, 244, 247, 251, 266, 272, 273, 274, 299, 303, 307, 332, 339, 345], "q = (1, 0, 0) ≡ (0, 1, 0)": [-31, 25, 28, 35, 36, 47, 49, 51, 54, 70, 76, 83, 88, 90, 94, 104, 116, 130, 148, 171, 194, 206, 208, 209, 209, 213, 222, 253, 276, 279, 294, 301, 336, 345, 362, 374], "q = (1/2, 1/2, 1/2)": [-11, -11, 31, 31, 79, 79, 85, 85, 87, 87, 108, 108, 115, 115, 163, 163, 174, 174, 194, 194, 231, 231, 239, 239, 254, 254, 264, 264, 274, 274, 301, 301, 332, 332, 336, 336], "q = (1, 0, 1/2) ≡ (0, 1, 1/2)": [27, 27, 32, 32, 57, 57, 59, 59, 67, 67, 73, 73, 98, 98, 110, 110, 144, 144, 158, 158, 199, 199, 208, 208, 219, 219, 232, 232, 268, 268, 306, 306, 353, 353, 362, 362], "q = (0, 0, 1/2)": [32, 32, 33, 33, 42, 42, 54, 54, 70, 70, 80, 80, 99, 99, 110, 110, 137, 137, 160, 160, 200, 200, 207, 207, 220, 220, 247, 247, 270, 270, 310, 310, 351, 351, 363, 363]}, "dispersion_cm-1": {"(ζ, 0, 0)": {"ζ = 0": [-38, 0, 0, 0, 36, 37, 42, 46, 48, 67, 74, 82, 94, 96, 104, 111, 120, 125, 139, 169, 195, 207, 207, 209, 209, 214, 223, 251, 274, 274, 294, 296, 334, 355, 356, 362], "ζ = 1/2*": [-47, -10, -10, 20, 37, 76, 80, 84, 84, 89, 92, 109, 111, 115, 117, 161, 185, 190, 195, 213, 229, 235, 240, 244, 247, 251, 266, 272, 273, 274, 299, 303, 307, 332, 339, 345], "ζ = 1": [-31, 25, 28, 35, 36, 47, 49, 51, 54, 70, 76, 83, 88, 90, 94, 104, 116, 130, 148, 171, 194, 206, 208, 209, 209, 213, 222, 253, 276, 279, 294, 301, 336, 345, 362, 374]}, "(0, ζ, 0)": {"ζ = 0": [-38, 0, 0, 0, 36, 37, 42, 46, 48, 67, 74, 82, 94, 96, 104, 111, 120, 125, 139, 169, 195, 207, 207, 209, 209, 214, 223, 251, 274, 274, 294, 296, 334, 355, 356, 362], "ζ = 1/2*": [-34, 19, 21, 35, 36, 41, 46, 48, 49, 62, 75, 82, 92, 94, 101, 104, 119, 127, 144, 170, 194, 206, 208, 208, 209, 213, 223, 253, 273, 278, 294, 299, 336, 350, 363, 364], "ζ = 1": [-31, 25, 28, 35, 36, 47, 49, 51, 54, 70, 76, 83, 88, 90, 94, 104, 116, 130, 148, 171, 194, 206, 208, 209, 209, 213, 222, 253, 276, 279, 294, 301, 336, 345, 362, 374]}, "(0, 0, ζ)": {"ζ = 0": [-38, 0, 0, 0, 36, 37, 42, 46, 48, 67, 74, 82, 94, 96, 104, 111, 120, 125, 139, 169, 195, 207, 207, 209, 209, 214, 223, 251, 274, 274, 294, 296, 334, 355, 356, 362], "ζ = 1/4*": [18, 20, 27, 35, 43, 45, 46, 51, 62, 72, 77, 89, 92, 96, 102, 112, 129, 134, 138, 192, 196, 203, 205, 207, 207, 216, 222, 253, 268, 273, 299, 307, 338, 353, 357, 371], "ζ = 1/2": [32, 32, 33, 33, 42, 42, 54, 54, 70, 70, 80, 80, 99, 99, 110, 110, 137, 137, 160, 160, 200, 200, 207, 207, 220, 220, 247, 247, 270, 270, 310, 310, 351, 351, 363, 363]}}, "density_of_states": {"bin_width_cm-1": 20, "percent_of_modes": [1, 7, 3, 9, 6, 7, 7, 2, 4, 6, 6, 9, 5, 7, 2, 5, 5, 4, 1], "percent_imaginary": 4.3}, "mean_frequency_cm-1": null, "zero_point_energy_meV_per_atom": null, "vibrational_entropy_J_per_K_mol_atoms": null, "isochoric_heat_capacity_J_per_K_mol_atoms": null}, "ground_state": {"method": "r²SCAN", "program": "our DFT code", "energy_above_hull_meV_per_atom": 97, "magnetic_order": "none"}, "notes_on_the_results": {"notes": ["With so small a gap the electrons are smeared by 0.15 eV, as a metal's are, which can put some of them across it.", "The band gap in r²SCAN is too small for Born charges, so the LO–TO splitting is left out near Γ, and the top of each band of modes may be too low. So may the highest frequency, and any gap between the bands may be too wide or not be real.", "There are imaginary modes at 4 of the 6 wavevectors that were calculated. The lowest calculated mode is 47i cm⁻¹ at q = (1/2, 1/2, 0). It has 99% of its kinetic energy on Ti, and moves the atoms mostly along c. Ti moves furthest. So the crystal, as calculated, would distort at 0 K, unless zero-point motion prevents it. Heat can make such a structure stable, which harmonic phonons can't show.", "The sums over the modes don't count as values, since they need every mode to be real. With every imaginary mode, which is 4.3% of all, taken as a real one of the same size, the sums over the zone give a mean frequency of 174 cm⁻¹, a zero-point energy of 32.3 meV per atom, and at 298 K an entropy of 36.9 and a heat capacity of 23.1 J/(K·mol of atoms).", "It's calculated as a metal, without LO–TO splitting, so if the real crystal has a gap, the top of each band of modes may be too low."]}, "run_times": {"this_property": ["Our DFT code, r²SCAN single point (12 atoms, 320 k-points): 52 s on 4 vCPUs (Intel Xeon).", "Our DFT code, r²SCAN single point, 56 runs: from 17 s (12 atoms, 320 k-points) to 2.4 min (24 atoms, 160 k-points) on 16 vCPUs, summing to 66 min.", "phonopy, phonon spectrum and thermal properties from given force constants (12 atoms): 2 s on 4 vCPUs (AMD EPYC).", "phonopy, phonon density of states from given force constants (12 atoms): 2 s on 4 vCPUs (AMD EPYC).", "phonopy, phonon dispersion from given force constants (12 atoms): 2 s on 4 vCPUs (AMD EPYC).", "Together these used 18 vCPU-hours."]}}